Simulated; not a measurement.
{"material": "amorphous Si₂N₂O", "defect": "C in place of N", "method": "These results are calculated by density functional theory, in the hybrid HSE06 unless a key names another functional. The film is modelled by 6 periodic cells, with no surface, which were chosen from 32 for a low energy, a wide gap and few dangling bonds. First the learned potential PET-MAD-S 1.6 quenched 1 from the melt at about 60 K/ps, with springs to keep hot anions from pairing; learned NEP potentials quenched 5 from the melt at about 4 K/ps and a chosen density, with springs against gas molecules, and the learned PET-MAD-S 1.6 annealed those. r²SCAN then aged each by keeping whichever of over 100 local disturbances lowered it, and r²SCAN+rVV10 relaxed it to zero stress. Plain r²SCAN then relaxed its atoms once more. Each site is a random N atom of a cell. The film only relaxes about the defect, and isn't melted or annealed with it, so an impurity that was there during growth may be bonded otherwise. Our plane-wave PAW DFT code relaxed each charge at fixed volume and spin, first in r²SCAN (500 eV) from distorted starts and from the neighbouring charges' structures, and then in HSE06 (450 eV) from the best of those, and at some sites also from the bond that two holes make in the cell with nothing added, at the k-point (¼, ¼, ¼), with Γ too for the band edges. Spin–orbit coupling and zero-point motion are left out. Charged cells have Kumagai and Oba's correction, and vertical levels that of Gake et al., both in our own code, with the film's dielectric constants from perturbation theory in r²SCAN, at Γ in one to three of its cells. A carrier that is trapped away from the defect gets a point charge of its own, even in a neutral cell. Where such a neutral has one pair and no spin, the defect's point charge is shifted by the dipole of the ions' moves. With a distant carrier the correction is rough, and can be off by more than the error stated below.", "known_error": "In our tests, mostly on vacancies, H and main-group guests in oxides and nitrides, a site's thermodynamic level in HSE06 moved by 0.05 eV in VASP at the same structures (root mean square), by 0.2 in a cell four times as large, and by 0.2 with 60% more starts, which moved a mean of six sites by 0.1. Most hardly moved, and a few by 1 eV or more. Those starts moved HSE06's vertical levels by 0.4 eV, and formation energies in both HSE06 and r²SCAN by 0.2, apart from two sites in Si₃N₄. Where we compared them, HSE06's gaps of such cells lay from about 1.5 eV under measured ones (SiO₂ and AlN) to about 1 over (Nb₂O₅), so whether a level near an edge is in a real film's gap isn't settled.", "check_against_measurements": "We found no measured level of an identified defect in an amorphous nitride. In HSE06, eleven vertical levels in amorphous oxides were 0.9 eV from measured absorption, photoemission and detrapping energies (root mean square), which misses our bar of 0.6, though an absorption also has the attraction that these leave out. The error in a change was 1.2 eV, against 2.1 for predicting none. HSE06's thermodynamic levels in two silicate glasses failed against redox potentials in melts: under 80% of pairs were in order, and changes were worse than predicting none. A melt compensates each charge and these cells don't, and the errors follow the defect's charge, by about 1 eV for each unit.", "warnings": ["Some of these results are doubtful; see the notes after them."], "definitions": "A level is the Fermi level at which two relaxed charges are equal in energy, whatever barrier lies between them. A vertical level keeps the atoms of its first charge, and has no attraction between electron and hole. Each method's edges are its own highest filled and lowest empty levels of the same cell with nothing added. They can be tail states, and they and the film's own traps can lie on the miscoordinated atoms that a fast quench leaves. U is the level at which a charge gains an electron less that at which it loses one. It is given only at sites where every carrier is on or beside the defect, so its mean needn't be the difference of the mean levels. A carrier counts as spread if under about half of it lies in a sphere of 15 atoms' volume. So small a cell can't hold a shallow, hydrogen-like state. A state with no unpaired electron is spin-restricted. Some vertical levels' final states were also tried with two unpaired electrons, of parallel or opposed spins, and the lowest that is on or beside the defect counts. Each method has its own state of each charge, which is the lowest that it found before any correction, except that one with a spread carrier has to be 0.7 eV lower to count, and one with a carrier trapped elsewhere 0.5 eV. Charges that weren't tried can be lower, as the film itself can trap further carriers. A bond is any contact within 0.45 Å of the covalent radii's sum that no third atom bridges at over 80°. But two cations, or two anions, that have two N or O neighbours in common count as bonded only if they share a filled orbital near the gap. Formation energies have the Fermi level at the method's own valence edge, and exchange atoms with graphite and N₂ molecules. They leave out what the glass itself gained, where undoing the defect shows a gain. An atom's spin or share is that in its Voronoi cell. Where a state lists contacts between the film's cations, two that have an N or O neighbour in common appear only if they share a filled orbital near the gap. A real bond can be missing from that list.", "charges_tried": ["+2", "+1", "0", "−1"], "site": "6 of 6", "place_angstrom": [0.71, 10.54, 4.69], "bonds_of_the_N_that_was_there_in_r2scan": "Si at 1.75, Si at 1.79, Si at 1.79 Å", "the_host_cells_atoms_by_number_of_bonds_in_r2scan": {"N": {"3": 44}, "O": {"2": 20, "3": 2}, "Si": {"4": 42, "5": 2}}, "structure_before_relaxing_made_from_the_r2scan_host": {"lattice_angstrom": [[10.602, 0.083, -0.054], [0.084, 11.062, -0.032], [-0.054, -0.032, 10.816]], "positions_angstrom": {"N1": [1.18, 4.73, 6.43], "N2": [1.58, 5.72, 3.87], "N3": [7.95, 3.45, 2.6], "N4": [6.39, 2.63, 0.89], "N5": [7.68, 6.04, 6.36], "N6": [5.09, 1.87, 3.32], "N7": [0.5, 0.35, 10.41], "N8": [1.75, 10.67, 7.6], "N9": [3.73, 3.99, 5.15], "N10": [10.57, 3.55, 3.62], "N11": [10.17, 7.51, 6.52], "N12": [0.47, 1.92, 6.33], "N13": [1.13, 6.64, 10.46], "N14": [5.77, 1.3, 9.47], "N15": [9.42, 2.08, 1.14], "N16": [5.32, 9.5, 9.59], "N17": [10.58, 5.58, 1.64], "N18": [3.13, 9.51, 5.32], "N19": [6.38, 7.42, 2.72], "N20": [7.07, 0.59, 7.64], "N21": [2.62, 10.17, 10.61], "N22": [6.09, 7.38, 8.45], "N23": [8.04, 8.15, 4.47], "N24": [5.72, 9.97, 3.44], "N25": [0.22, 8.9, 9.09], "N26": [7.38, 8.5, 0.16], "N27": [8.34, 10.9, 10.56], "N28": [8.08, 9.09, 7.98], "N29": [3.73, 8.57, 7.42], "N30": [8.54, 4.3, 10.58], "N31": [3.04, 10.73, 2.77], "N32": [9.77, 10.49, 6.89], "N33": [2.86, 6.34, 1.61], "N34": [1.71, 4.02, 0.22], "N35": [4.87, 0.29, 1.04], "N36": [4.46, 8.61, 1.33], "N37": [9.27, 6.07, 4.09], "N38": [8.59, 10.11, 2.65], "N39": [3.58, 7.42, 9.87], "N40": [3.68, 2.65, 10.72], "N41": [8.71, 1.93, 9.42], "N42": [9.44, 1.37, 3.97], "N43": [8.12, 6.32, 1.61], "O44": [0.46, 10.69, 2.09], "O45": [4.87, 2.58, 7.28], "O46": [5.35, 7.4, 5.78], "O47": [2.03, 2.79, 8.4], "O48": [5.41, 4.29, 3.02], "O49": [7.57, 10.56, 5.29], "O50": [3.0, 5.02, 9.05], "O51": [4.33, 0.14, 7.2], "O52": [5.16, 5.25, 7.16], "O53": [7.67, 3.92, 7.96], "O54": [6.46, 3.69, 5.6], "O55": [5.51, 6.3, 0.45], "O56": [1.63, 7.01, 8.02], "O57": [2.65, 6.65, 5.86], "O58": [9.03, 3.58, 5.77], "O59": [1.61, 8.43, 3.27], "O60": [1.81, 1.58, 1.53], "O61": [2.93, 3.52, 2.62], "O62": [3.9, 7.56, 3.81], "O63": [10.26, 3.92, 8.35], "O64": [10.0, 8.79, 0.72], "O65": [9.3, 6.73, 10.06], "Si66": [0.99, 6.46, 6.71], "Si67": [0.83, 3.27, 7.41], "Si68": [1.46, 5.56, 0.87], "Si69": [4.6, 0.22, 2.77], "Si70": [0.49, 0.11, 6.39], "Si71": [4.19, 3.35, 3.59], "Si72": [10.58, 5.25, 3.33], "Si73": [7.97, 6.9, 3.22], "Si74": [5.02, 3.87, 6.34], "Si75": [5.09, 8.48, 2.91], "Si76": [1.33, 10.3, 9.33], "Si77": [4.08, 7.1, 0.64], "Si78": [2.56, 2.9, 1.18], "Si79": [10.09, 2.6, 5.0], "Si80": [8.82, 3.58, 9.04], "Si81": [7.42, 0.81, 9.34], "Si82": [8.55, 9.61, 0.88], "Si83": [2.66, 3.58, 9.68], "Si84": [7.76, 4.31, 6.38], "Si85": [2.15, 9.88, 3.95], "Si86": [10.47, 7.86, 10.28], "Si87": [4.6, 8.18, 8.77], "Si88": [8.03, 3.11, 0.84], "Si89": [3.24, 10.12, 6.94], "Si90": [9.8, 8.94, 7.67], "Si91": [5.43, 1.14, 7.81], "Si92": [4.38, 9.95, 0.17], "Si93": [2.38, 5.04, 5.22], "Si94": [8.05, 10.49, 6.83], "Si95": [1.72, 11.09, 1.07], "Si96": [9.41, 2.57, 2.75], "Si97": [3.81, 7.97, 5.78], "Si98": [6.9, 8.67, 9.28], "Si99": [6.31, 2.99, 2.57], "Si100": [2.34, 6.48, 9.31], "Si101": [8.84, 7.02, 5.48], "Si102": [10.1, 10.91, 3.35], "Si103": [6.14, 6.57, 6.96], "Si104": [2.43, 7.05, 3.11], "Si105": [5.16, 1.74, 0.12], "Si106": [7.42, 9.69, 3.92], "Si107": [9.22, 5.72, 0.52], "Si108": [6.75, 7.16, 1.07], "Si109": [9.57, 1.02, 10.62], "C110": [0.71, 10.54, 4.69]}}, "gap_in_hse06_ev": 4.62, "gap_in_r2scan_ev": 3.67, "levels": [{"charges": "+2/+1", "above_valence_edge_in_hse06_ev": 0.35, "below_conduction_edge_in_hse06_ev": 4.27, "above_valence_edge_in_r2scan_ev": 0.0, "notes_on_hse06": ["Here a carrier lies mainly on the film's atoms beyond the defect's first neighbours at charge +2 and +1, in a trap that the film has anyway or that the defect made."]}, {"charges": "+1/0", "above_valence_edge_in_hse06_ev": 0.96, "below_conduction_edge_in_hse06_ev": 3.66, "above_valence_edge_in_r2scan_ev": -0.1, "notes_on_hse06": ["Here a carrier lies mainly on the film's atoms beyond the defect's first neighbours at charge +1, in a trap that the film has anyway or that the defect made."]}, {"charges": "0/−1", "above_valence_edge_in_hse06_ev": 2.51, "below_conduction_edge_in_hse06_ev": 2.11, "above_valence_edge_in_r2scan_ev": 1.91}], "vertical_levels": [{"from_charge": "0", "to_charge": "+1", "above_valence_edge_in_hse06_ev": -0.3, "below_conduction_edge_in_hse06_ev": 4.92, "notes_on_hse06": ["Here it lies within the valence band."]}, {"from_charge": "0", "to_charge": "−1", "above_valence_edge_in_hse06_ev": 3.43, "below_conduction_edge_in_hse06_ev": 1.19}, {"from_charge": "−1", "to_charge": "0", "above_valence_edge_in_hse06_ev": 1.6, "below_conduction_edge_in_hse06_ev": 3.02}], "states_in_hse06": [{"charge": "+2", "unpaired_electrons": 1, "carriers": "some trapped elsewhere in the film", "lowest_of_the_charges_tried_at_fermi_levels": "below 0.35 eV", "formation_energy_in_r2scan_ev": 3.34, "correction_included_in_hse06_ev": 0.89, "bonds_of_the_added_C": "Si at 1.83, Si at 1.87, Si at 1.89 Å", "new_bonds_between_anions": ["N16–N26 at 1.55 Å"], "atoms_with_most_spin": [{"atom": "C110", "spin": 0.78}], "trapped_pairs": [{"what": "two holes, in a new bond", "mainly_on": [{"atom": "N16", "from_the_added_atom_angstrom": 7.4, "bonds": "N at 1.55, Si at 1.77, Si at 1.85 Å"}, {"atom": "N26", "from_the_added_atom_angstrom": 6.8, "bonds": "N at 1.55, Si at 1.89, Si at 1.97, Si at 2.05 Å"}]}], "other_minima": [{"uncorrected_energy_over_this_in_hse06_ev": 0.64, "unpaired_electrons": 1}, {"uncorrected_energy_over_this_in_hse06_ev": 0.67, "unpaired_electrons": 3}, {"uncorrected_energy_over_this_in_hse06_ev": 0.9, "unpaired_electrons": 3}], "unpaired_electrons_tried_in_either_method": [1, 3], "starts": {"HSE06": 4, "r²SCAN": 15}, "largest_force_ev_per_angstrom": 0.049, "relaxed_positions_of_atoms_that_moved_over_0.15_angstrom": {"N3": [8.12, 3.72, 2.24], "N6": [5.27, 1.95, 3.31], "N7": [0.44, 0.4, 10.24], "N13": [0.8, 6.54, 10.39], "N14": [5.63, 1.14, 9.47], "N16": [5.54, 9.22, 10.13], "N17": [10.45, 5.4, 1.78], "N18": [3.08, 9.33, 5.49], "N22": [6.15, 7.21, 8.51], "N26": [6.85, 8.61, -0.07], "N28": [8.15, 8.95, 7.72], "N29": [3.93, 8.64, 7.65], "N31": [3.21, 10.8, 3.1], "N33": [2.59, 6.35, 1.6], "N36": [4.3, 8.56, 1.51], "N41": [8.45, 2.03, 9.6], "N42": [9.39, 1.42, 3.83], "N43": [8.09, 6.57, 1.49], "O44": [0.37, 10.66, 1.92], "O50": [2.89, 5.07, 9.14], "O55": [5.32, 6.25, 0.58], "O57": [2.74, 6.58, 5.99], "O64": [9.63, 8.68, 0.59], "O65": [8.87, 7.17, 9.44], "Si68": [1.22, 5.51, 0.86], "Si69": [4.69, 0.28, 2.92], "Si75": [5.01, 8.47, 3.07], "Si77": [3.89, 7.08, 0.75], "Si81": [7.28, 0.73, 9.34], "Si82": [8.35, 9.67, 0.85], "Si86": [10.22, 7.85, 10.13], "Si87": [4.75, 8.09, 9.01], "Si88": [8.07, 2.88, 0.48], "Si90": [9.91, 8.93, 7.55], "Si92": [4.28, 9.91, 0.44], "Si95": [1.52, 11.18, 0.87], "Si96": [9.5, 2.65, 2.64], "Si97": [3.84, 7.92, 6.03], "Si98": [7.54, 8.02, 9.02], "Si99": [6.4, 3.09, 2.44], "Si100": [2.2, 6.52, 9.38], "Si107": [8.86, 5.13, 1.21], "Si108": [6.53, 7.16, 1.11]}}, {"charge": "+1", "unpaired_electrons": 2, "carriers": "some trapped elsewhere in the film", "lowest_of_the_charges_tried_at_fermi_levels": "above 0.35 eV and below 0.96 eV", "formation_energy_in_r2scan_ev": 3.34, "correction_included_in_hse06_ev": 0.24, "bonds_of_the_added_C": "Si at 1.81, Si at 1.87, Si at 1.87 Å", "atoms_with_most_spin": [{"atom": "N31", "spin": 0.82, "from_the_added_atom_angstrom": 3.0, "bonds": "Si at 1.71, Si at 1.72 Å"}, {"atom": "C110", "spin": 0.78}, {"atom": "N18", "spin": 0.1, "from_the_added_atom_angstrom": 2.8, "bonds": "Si at 1.70, Si at 1.72, Si at 1.73 Å"}], "other_minima": [{"uncorrected_energy_over_this_in_hse06_ev": 0.39, "unpaired_electrons": 2}, {"uncorrected_energy_over_this_in_hse06_ev": 0.61, "unpaired_electrons": 0, "carriers": "on or beside the defect"}], "unpaired_electrons_tried_in_either_method": [0, 2], "starts": {"HSE06": 3, "r²SCAN": 14}, "largest_force_ev_per_angstrom": 0.012, "relaxed_positions_of_atoms_that_moved_over_0.15_angstrom": {"N6": [5.25, 1.92, 3.35], "N7": [0.41, 0.41, 10.22], "N31": [3.3, 10.89, 3.28], "N41": [8.57, 1.99, 9.45], "O60": [2.0, 1.4, 1.53], "Si69": [4.81, 0.29, 2.85], "Si95": [1.48, 11.17, 0.77]}}, {"charge": "0", "unpaired_electrons": 1, "carriers": "on or beside the defect", "lowest_of_the_charges_tried_at_fermi_levels": "above 0.96 eV and below 2.51 eV", "formation_energy_in_r2scan_ev": 3.23, "bonds_of_the_added_C": "Si at 1.83, Si at 1.87, Si at 1.88 Å", "atoms_with_most_spin": [{"atom": "C110", "spin": 0.78}], "unpaired_electrons_tried_in_either_method": [1], "starts": {"HSE06": 2, "r²SCAN": 11}, "largest_force_ev_per_angstrom": 0.015}, {"charge": "−1", "unpaired_electrons": 0, "lowest_of_the_charges_tried_at_fermi_levels": "above 2.51 eV", "formation_energy_in_r2scan_ev": 5.14, "correction_included_in_hse06_ev": 0.28, "bonds_of_the_added_C": "Si at 1.77, Si at 1.79, Si at 1.79 Å", "unpaired_electrons_tried_in_either_method": [0], "starts": {"HSE06": 1, "r²SCAN": 6}, "largest_force_ev_per_angstrom": 0.03}], "notes_on_the_results": {"warnings": ["In Si₃N₄, in both HSE06 and r²SCAN, a longer search lowered a few sites of defects in place of N by 2 eV or more, as the network rebonded about them, so these formation energies are the least settled."]}}